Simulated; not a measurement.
{"formula": "Na3Li2I3Br2", "space_group": "I4/mmm", "property": "electric field gradients and quadrupole couplings", "method": {"name": "r²SCAN+rVV10", "program": "dft", "known_error": "In our tests on 74 crystals, 83 quadrupole couplings of various elements lay typically 10% from the measured ones, and within 25% four times in five, though small ones can be far off."}, "notes": ["The gradients are for atoms at rest. Vzz is the tensor's principal value of largest size. A coupling is the size of eQVzz/h, for the isotope's tabulated quadrupole moment Q (Stone, IAEA, INDC(NDS)-0833, 2021). A site's number counts its element's sites in the structure's order.", "Spin–orbit coupling is left out, which can move the gradients at and beside I. In our tests it moved some heavy elements' by next to nothing, and Bi's in Bi₂Se₃ by over half.", "The remaining notes are on the crystal's structure and ground state.", "The gap of a halide in r²SCAN+rVV10 is typically 25 to 35% too narrow, by our tests.", "With spin–orbit coupling a gap in r²SCAN+rVV10 is usually too narrow, so it needn't be nearer the real one than the gap without."], "structure": {"cell": {"a": 4.538, "c": 28.734}, "sites": [["Na", "2a", 0, 0, 0], ["Na", "4e", 0, 0, 0.392], ["Li", "4d", 0, 0.5, 0.25], ["I", "2b", 0, 0, 0.5], ["I", "4e", 0, 0, 0.1137], ["Br", "4e", 0, 0, 0.2884]], "relaxed_in": "r²SCAN+rVV10", "starting_structure": "a calculated one from the Alexandria database"}, "values": {"sites": {"Na1": {"Vzz_1e21_V_per_m2": -0.037, "asymmetry": 0.0, "isotope": "23Na", "quadrupole_coupling_size_MHz": 0.092, "highest_NQR_line_MHz": 0.046}, "Na2": {"Vzz_1e21_V_per_m2": 0.038, "asymmetry": 0.0, "isotope": "23Na", "quadrupole_coupling_size_MHz": 0.096, "highest_NQR_line_MHz": 0.048}, "Li": {"Vzz_1e21_V_per_m2": 0.069, "asymmetry": 0.0, "isotope": "7Li", "quadrupole_coupling_size_MHz": 0.067, "highest_NQR_line_MHz": 0.034}, "I1": {"Vzz_1e21_V_per_m2": -0.38, "asymmetry": 0.0, "isotope": "127I", "quadrupole_coupling_size_MHz": 6.33, "highest_NQR_line_MHz": 1.9}, "I2": {"Vzz_1e21_V_per_m2": -2.11, "asymmetry": 0.0, "isotope": "127I", "quadrupole_coupling_size_MHz": 35.0, "highest_NQR_line_MHz": 10.5}, "Br": {"Vzz_1e21_V_per_m2": -2.81, "asymmetry": 0.0, "Vzz_axis": "along c", "isotope": "79Br", "quadrupole_coupling_size_MHz": 21.0, "highest_NQR_line_MHz": 10.5}}}, "ground_state": {"method": "r²SCAN+rVV10", "program": "dft", "energy_above_hull_meV_per_atom": 37, "magnetic_order": "none"}, "notes_on_the_results": {"notes": ["By Löwdin's projections, Br's p orbital along the axis of Vzz holds 1.93 electrons, and the two across it 1.91 each on average. These counts move charge from anions to cations, so they compare only between sites with like neighbours, and to about 0.03 electron. In our tests an imbalance of under 0.2 electron followed the gradient poorly."]}, "run_times": {"this_property": ["r²SCAN+rVV10 single point with electric field gradients (10 atoms, 128 k-points): 19 s on 4 vCPUs (Intel Xeon).", "r²SCAN+rVV10 single point (10 atoms, 128 k-points): 23 s on 4 vCPUs (Intel Xeon).", "Together these used 2.8 vCPU-minutes."]}}